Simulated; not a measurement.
{"formula": "Al", "space_group": "Fm-3m", "property": "sound speeds, the Debye temperature, and rough estimates of the thermal conductivity", "method": {"name": "Christoffel's equation for sound, starting from the crystal as relaxed in rev-vdW-DF2", "program": "VASP 6.6.1", "run_in": "rev-vdW-DF2", "by_quantity": ["Debye temperature, longitudinal speed of sound, transverse speed of sound: rev-vdW-DF2, from the elastic constants"], "in_general": "The elastic constants, from strained cells in the ground state's own method, give the speeds and the Debye temperature. Cahill's model gives the conductivity of a glass, and Slack's formula a rough one for the crystal, with no scattering calculated and the anharmonicity guessed from Poisson's ratio. In our test on 51 measured crystals, with r²SCAN's elastic constants, Slack's was typically off by a factor of 2.6, either way. The ground state's own program gives the stresses. Our own scripts fit the elastic constants to them, and apply the published formulas."}, "structure": {"cell": {"a": 4.037}, "sites": [["Al", "4a", 0, 0, 0]], "relaxed_in": "rev-vdW-DF2", "starting_structure": "a measured one from the Crystallography Open Database"}, "values": {"longitudinal_sound_speed_of_a_polycrystal_in_km/s": 6.46, "shear_sound_speed_of_a_polycrystal_in_km/s": 3.21, "Debye_mean_of_the_sound_speeds_in_km/s": 3.6, "highest_sound_speed_in_any_direction_in_km/s": 6.53, "lowest_sound_speed_in_any_direction_in_km/s": 3.04, "acoustic_impedance_of_a_polycrystal_in_MRayl": 17.6, "Debye_temperature_from_the_elastic_constants_in_K": 421, "least_lattice_thermal_conductivity_at_300_K_by_Cahill's_model_in_W/(m_K)": 0.95, "lattice_thermal_conductivity_at_300_K_by_Slack's_formula_in_W/(m_K)": null}, "notes_on_the_results": {"notes": ["Sound, from the elastic constants by VASP's rev-vdW-DF2: in a polycrystal 6.46 km/s lengthwise and 3.21 in shear, from a bulk modulus of 76.2 GPa, a shear modulus of 28.0 GPa and a density of 2.72 g/cm³. Its acoustic impedance is 17.6 MRayl.", "The three waves' speeds in km/s are 6.35, 3.32 and 3.32 along a. Over all directions they range from 3.04 to 6.53.", "Debye temperature: 421 K, from a mean speed of 3.60 km/s, which is over the single crystal's directions and weights the slowest waves most.", "Cahill's model gives 0.95 W/(m K) at 300 K for the conductivity that its lattice would have as a glass, which is roughly the least that it could have.", "In rev-vdW-DF2 it is a metal, whose electrons carry and scatter heat, so Slack's estimate is left out."]}, "run_times": {"this_calculation": ["The learned potential PET-OMat, finite-difference Hessian to precondition DFT's relaxation, 2 runs (1 atom): 1 s each on 4 vCPUs (AMD EPYC).", "VASP, rev-vdW-DF2 relaxation in a fixed cell for the elastic constants, 2 runs (1 atom, 29×29×29 k-mesh, 1 step): 35 to 45 s each on 16 vCPUs.", "Together these used 21 vCPU-minutes."]}}